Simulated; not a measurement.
{"formula": "Ba3Mn2O8", "space_group": "R-3m", "property": "shifts of the vibrations at Γ with pressure", "method": {"name": "harmonic modes at Γ, from force constants by displacements in r²SCAN+U, in cells with 2% less and more volume, with the shape and atoms relaxed, in the same magnetic order", "program": "The DFT code, with our own scripts for the modes and their slopes", "known_error": "We haven't tested a magnet's slopes against measurement, but in 14 insulators without moments, half of 62 measured slopes, all under 10 cm⁻¹ per GPa, were met within 0.4."}, "notes": ["A Grüneisen parameter is −d ln ν/d ln V, and a slope is that times the frequency over the bulk modulus, both at zero pressure and 0 K.", "Under 50 cm⁻¹ neither a Grüneisen parameter nor a slope counts as a value, since a small error in the forces can change them much.", "In our tests, two codes' Grüneisen parameters differed by up to 0.15 for lines above 170 cm⁻¹, and mostly by up to 0.4 for those from 90 to 150, and none under 90 was compared. For a line near 90 cm⁻¹ that pressure softens fast, they were −5.9 and −4.4.", "Polar modes are taken at their transverse frequencies.", "The remaining notes are on the crystal's structure and ground state.", "In our tests on oxides, the gap in r²SCAN with a U missed measured ones by 0.5 eV on average, and was about as often too wide as too narrow.", "r²SCAN+U can choose the wrong magnetic order, or give one to a crystal that really has none."], "values": {"highest_mode_slope_cm-1_per_GPa": 4.3, "highest_mode_gruneisen_parameter": 0.4, "least_gruneisen_parameter_of_modes_from_50_cm-1": 0.09, "modes": [{"frequency_cm-1": 42, "symmetry": "Eu", "allowed_in": "infrared", "gruneisen_parameter": null, "slope_cm-1_per_GPa": null, "kinetic_energy_and_motion": "Ba 62%, O 35%"}, {"frequency_cm-1": 102, "symmetry": "Eg", "allowed_in": "Raman", "gruneisen_parameter": 2.0, "slope_cm-1_per_GPa": 2.6, "kinetic_energy_and_motion": "Ba 86%"}, {"frequency_cm-1": 102, "symmetry": "A1g", "allowed_in": "Raman", "gruneisen_parameter": 1.6, "slope_cm-1_per_GPa": 2.1, "kinetic_energy_and_motion": "Ba 93%"}, {"frequency_cm-1": 105, "symmetry": "Eu", "allowed_in": "infrared", "gruneisen_parameter": 3.4, "slope_cm-1_per_GPa": 4.6, "kinetic_energy_and_motion": "Ba 59%, O 30%"}, {"frequency_cm-1": 122, "symmetry": "A2g", "allowed_in": "neither Raman nor infrared", "gruneisen_parameter": 4.3, "slope_cm-1_per_GPa": 6.6, "kinetic_energy_and_motion": "O 100%; turns MnO₄ groups"}, {"frequency_cm-1": 131, "symmetry": "Eg", "allowed_in": "Raman", "gruneisen_parameter": 2.7, "slope_cm-1_per_GPa": 4.5, "kinetic_energy_and_motion": "O 51%, Mn 36%; shifts MnO₄ groups"}, {"frequency_cm-1": 132, "symmetry": "A2u", "allowed_in": "infrared", "gruneisen_parameter": 2.1, "slope_cm-1_per_GPa": 3.5, "kinetic_energy_and_motion": "Ba 98%"}, {"frequency_cm-1": 140, "symmetry": "A1u", "allowed_in": "neither Raman nor infrared", "gruneisen_parameter": 3.3, "slope_cm-1_per_GPa": 5.8, "kinetic_energy_and_motion": "O 100%; turns MnO₄ groups"}, {"frequency_cm-1": 156, "symmetry": "A2u", "allowed_in": "infrared", "gruneisen_parameter": 2.8, "slope_cm-1_per_GPa": 5.7, "kinetic_energy_and_motion": "Ba 38%, Mn 32%, O 30%; shifts MnO₄ groups"}, {"frequency_cm-1": 168, "symmetry": "Eu", "allowed_in": "infrared", "gruneisen_parameter": 1.7, "slope_cm-1_per_GPa": 3.6, "kinetic_energy_and_motion": "O 79%; turns MnO₄ groups"}, {"frequency_cm-1": 170, "symmetry": "A1g", "allowed_in": "Raman", "gruneisen_parameter": 2.09, "slope_cm-1_per_GPa": 4.5, "kinetic_energy_and_motion": "Mn 54%, O 39%; shifts MnO₄ groups"}, {"frequency_cm-1": 176, "symmetry": "Eg", "allowed_in": "Raman", "gruneisen_parameter": 1.61, "slope_cm-1_per_GPa": 3.6, "kinetic_energy_and_motion": "O 97%; turns MnO₄ groups"}, {"frequency_cm-1": 313, "symmetry": "Eg", "allowed_in": "Raman", "gruneisen_parameter": 0.55, "slope_cm-1_per_GPa": 2.2, "kinetic_energy_and_motion": "O 96%; bends MnO₄ groups"}, {"frequency_cm-1": 314, "symmetry": "Eu", "allowed_in": "infrared", "gruneisen_parameter": 0.09, "slope_cm-1_per_GPa": 0.4, "kinetic_energy_and_motion": "O 65%, Mn 34%; bends MnO₄ groups"}, {"frequency_cm-1": 334, "symmetry": "A2u", "allowed_in": "infrared", "gruneisen_parameter": 0.35, "slope_cm-1_per_GPa": 1.5, "kinetic_energy_and_motion": "O 75%, Mn 24%; bends MnO₄ groups"}, {"frequency_cm-1": 338, "symmetry": "Eu", "allowed_in": "infrared", "gruneisen_parameter": 0.54, "slope_cm-1_per_GPa": 2.4, "kinetic_energy_and_motion": "O 100%; bends MnO₄ groups"}, {"frequency_cm-1": 339, "symmetry": "Eg", "allowed_in": "Raman", "gruneisen_parameter": 0.16, "slope_cm-1_per_GPa": 0.7, "kinetic_energy_and_motion": "O 78%, Mn 22%; bends MnO₄ groups"}, {"frequency_cm-1": 400, "symmetry": "A1g", "allowed_in": "Raman", "gruneisen_parameter": 0.52, "slope_cm-1_per_GPa": 2.6, "kinetic_energy_and_motion": "O 89%; bends MnO₄ groups"}, {"frequency_cm-1": 756, "symmetry": "Eg", "allowed_in": "Raman", "gruneisen_parameter": 0.59, "slope_cm-1_per_GPa": 5.7, "kinetic_energy_and_motion": "O 72%, Mn 28%; stretches Mn–O antisymmetrically"}, {"frequency_cm-1": 763, "symmetry": "Eu", "allowed_in": "infrared", "gruneisen_parameter": 0.58, "slope_cm-1_per_GPa": 5.6, "kinetic_energy_and_motion": "O 71%, Mn 29%; stretches Mn–O antisymmetrically"}, {"frequency_cm-1": 791, "symmetry": "A2u", "allowed_in": "infrared", "gruneisen_parameter": 0.56, "slope_cm-1_per_GPa": 5.7, "kinetic_energy_and_motion": "O 80%, Mn 19%; stretches Mn–O"}, {"frequency_cm-1": 808, "symmetry": "A1g", "allowed_in": "Raman", "gruneisen_parameter": 0.5, "slope_cm-1_per_GPa": 5.2, "kinetic_energy_and_motion": "O 71%, Mn 29%; stretches Mn–O antisymmetrically"}, {"frequency_cm-1": 825, "symmetry": "A1g", "allowed_in": "Raman", "gruneisen_parameter": 0.46, "slope_cm-1_per_GPa": 4.9, "kinetic_energy_and_motion": "O 99%; stretches Mn–O symmetrically"}, {"frequency_cm-1": 839, "symmetry": "A2u", "allowed_in": "infrared", "gruneisen_parameter": 0.4, "slope_cm-1_per_GPa": 4.3, "kinetic_energy_and_motion": "O 93%; stretches Mn–O"}], "bulk_modulus_GPa": 78, "percent_change_of_axes_for_1_percent_of_volume": {"a": 0.38, "c": 0.25}}, "structure": {"cell": {"a": 5.718, "c": 21.442}, "sites": [["Ba", "3a", 0, 0, 0], ["Ba", "6c", 0, 0, 0.2069], ["Mn", "6c", 0, 0, 0.4071], ["O", "6c", 0, 0, 0.329], ["O", "18h", 0.1608, 0.8392, 0.5657]], "relaxed_in": "r²SCAN+U (U = 1.7 eV on Mn)", "starting_structure": "a measured one from the Crystallography Open Database"}, "ground_state": {"method": "r²SCAN+U", "program": "dft", "energy_above_hull_meV_per_atom": 0, "magnetic_order": "antiferromagnetic"}, "notes_on_the_results": {"notes": ["A separate calculation of its harmonic spectrum, by frozen waves, found no imaginary mode at its own wavevectors."]}, "run_times": {"this_property": ["r²SCAN+U relaxation in a fixed cell, 5 runs (13 atoms, 196 k-points, spin-polarised): from 13 s (3 steps) to 30 s (5 steps) on 16 vCPUs, summing to 1.9 min.", "r²SCAN+U finite-difference Γ-point phonons with their ground state, 3 runs (13 atoms, 108 k-points, spin-polarised): 2.5 to 3.4 min each on 16 vCPUs (AMD EPYC), summing to 8.7 min.", "Together these used 2.8 vCPU-hours."]}}